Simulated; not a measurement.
{"material": "Ruddlesden–Popper Sr₃Ti₂O₇ with 2 La for Sr and 2 Sc for Ti in 2 formula units, in the lowest arrangement found, stress-free", "wanted": "its permittivity, soft modes and gap, as a capacitor's dielectric", "series": ["Ruddlesden–Popper Sr₃Ti₂O₇ with 2 La for Sr and 2 M for Ti in 2 formula units, in the lowest arrangement found, stress-free: M changes", "Ruddlesden–Popper Sr₃Ti₂O₇ with 2 La for Sr in 2 formula units, made neutral, in the lowest arrangement found, stress-free: what makes it neutral changes", "Ruddlesden–Popper Sr₃Ti₂O₇ with n times 1 La for Sr and 1 Sc for Ti, in the lowest arrangement found, stress-free: the share changes"], "method": "Plane-wave PAW DFT in VASP 6.6.1 (a patched build, r10), at 0 K and without spin, in a neutral periodic cell, Sr₄La₂Ti₂Sc₂O₁₄. It has a cutoff of 600 eV, mostly the GW potentials, a correction for Pulay stress, and 16 k-points, moved a quarter of a step off Γ. The learned potential PET-MAD relaxed all 27 distinct arrangements of the added and missing atoms. It then searched for distortions from 201 shaken starts, and PBEsol relaxed its lowest 6 minima and went on from the lowest. The arrangements had two searches, of which the second and longer favoured symmetric ones, and replaced the first only if PBEsol put it 3 meV per formula unit lower. As the cell repeats, its added La and Sc atoms form endless rows of sites under 4 Å apart. Each functional relaxed the atoms and the lattice itself, and went on downhill wherever a vibration at Γ was unstable, alone or with a strain, whose stiffness was taken from the learned potential. So only distortions with this cell's period were tried. Force constants are by central differences: along all 69 directions in PBEsol, and along the soft and polar ones (18 in r²SCAN+rVV10 and 14 in the LDA) in the others, with PBEsol's between the rest. Optical permittivities and Born charges are by perturbation theory, which VASP doesn't have for meta-GGAs. So each permittivity that is labelled r²SCAN+rVV10 has that functional's structure and forces, but PBEsol's optical part and Born charges on that structure. For fields of 1 MV/cm, the atoms are relaxed at fixed strain under the field's forces on their zero-field Born charges, with the symmetry that the field leaves. Gaps are on a finer mesh through Γ. A hybrid's is for the r²SCAN+rVV10 structure, as PBEsol's gap there plus the hybrid's change from it on a coarse mesh. The dielectric-dependent hybrid is PBE0 with its share of exact exchange set to 1 over PBEsol's mean optical permittivity there.", "definitions": "Permittivities are relative and at fixed strain, for one domain with classical ions at 0 K, and have no part from moving walls, hopping defects or carriers. a, b and c are the conventional axes of the ideal Ruddlesden–Popper structure, as this cell deforms them. Where it shears them, values along a, b and c are along the three perpendicular directions that lie nearest to them. A mean is a third of the trace. A numerical range is for every force constant being 0.1 eV/Å² stiffer or softer, and a permittivity is given as over a value where a direction that carries a dipole is too flat to resolve. The permittivity between two fields is the change in electric displacement over the change in field, each applied to the relaxed cell. An axis's soft mode is the lowest transverse vibration that gives at least a tenth of the ions' permittivity along it, or else the one that gives most. Where several give about a tenth, a slight change in the forces can change which that is. A negative frequency is an imaginary one. A polar distortion is one that allows a polarisation which the ions on their ideal sites wouldn't, and may be only a dopant's off-centring. Shifts are from the nearest ideal sites, less the anions' mean shift. Their polarisation has no part from the electrons, and includes that of the atoms that move around a dopant or vacancy, which isn't ferroelectricity. Space groups hold within 0.012 Å, and coordinations are Hoppe's effective ones. A cell's framework is the bonds of the cations on Ti's sites, up to 1.3 times each one's mean length. The cell counts as its phase while it keeps most of the ideal framework's bonds, gains few others, and keeps roughly its shape, so it may be tilted, distorted, or rebuilt around a dopant.", "known_errors": ["Against measurements, where the first method is judged by marks that were set beforehand. In these checks alone, a cell with any polar distortion counts as having a 1/ε of 0, since none of the measured crystals is ferroelectric.", "1/ε of titanates and KTaO₃ at room temperature, in r²SCAN+rVV10, PBEsol and the LDA: 5 values are off by a mean 46%, 61% and 32%, or with signs −43%, −61% and −12% (mark 20%). That misses. Scored again afterwards, with each polar cell's own permittivity: 5 values are off by a mean 36%, 42% and 32%, or with signs −33%, −41% and −12%.", "1/ε of rutile, titanates and BaZrO₃ under 50 K, in r²SCAN+rVV10, PBEsol and the LDA: 6 values are off by a mean 32%, 49% and 31%, or with signs −27%, −49% and −2.7% (mark 20%). That misses.", "1/ε between undoped oxides or their axes, in r²SCAN+rVV10, PBEsol and the LDA: 20 changes are off by 23%, 24% and 26% of their mean size (mark 50%); the sign is right in 20, 20 and 20 of 20 (mark 80%). That passes. Scored again afterwards, with each polar cell's own permittivity: 20 changes are off by 24%, 26% and 26% of their mean size; the sign is right in 20, 19 and 20 of 20.", "1/ε with doping or alloying, in rutile, perovskites and MgO, where Al in rutile has only a sign, in r²SCAN+rVV10, PBEsol and the LDA: 7 changes are off by 132%, 122% and 136% of their mean size (mark 50%); the sign is right in 8, 5 and 7 of 10 (mark 80%). That misses. Scored again afterwards, with each polar cell's own permittivity: 7 changes are off by 62%, 72% and 63% of their mean size; the sign is right in 8, 6 and 7 of 10.", "Whether a crystal, alloy or strained film is ferroelectric when cold, in r²SCAN+rVV10, PBEsol and the LDA: it's right in 17, 15 and 17 of 19 (mark 80%). That passes.", "SrTiO₃'s permittivity between ±1 MV/cm at room temperature, from a fit that is probably extrapolated, and which of two directions in rutile a field lowers more, in r²SCAN+rVV10, PBEsol and the LDA: 1 value is off by 39%, 54% and 17%, or with signs 39%, 54% and 17% (mark 30%); the sign is right in 1, 1 and 1 of 1 (mark 100%). That misses.", "Undoped oxides' soft modes at room temperature, in r²SCAN+rVV10, PBEsol and the LDA: 11 values are off by a mean 17%, 27% and 15%, or with signs −14%, −27% and −9% (mark 15%). That misses.", "Undoped oxides' lattice constants at room temperature, in r²SCAN+rVV10, PBEsol and the LDA: 12 values are off by a mean 0.2%, 0.3% and 1.2%, or with signs −0.2%, −0.3% and −1.2% (mark 0.5%). That passes.", "Undoped oxides' optical permittivity, which for the first method is PBEsol's on its structure, in r²SCAN+rVV10, PBEsol and the LDA: 7 values are off by a mean 15%, 16% and 15%, or with signs 15%, 16% and 15% (mark 10%). That misses.", "Undoped oxides' gaps, mostly optical ones, in HSE06, the dielectric-dependent hybrid, r²SCAN+rVV10, PBEsol and the LDA: 18 values are off by a mean 8%, 6%, 29%, 42% and 40%, or with signs −2.6%, 3.0%, −29%, −42% and −40% (mark 10%); 11 changes are off by 38%, 20%, 38%, 48% and 43% of their mean size (mark 50%); the sign is right in 10, 11, 10, 9 and 10 of 11 (mark 80%). That passes.", "A ferroelectric cell's permittivity is that of one frozen domain. So a dopant or strain that makes it more polar can lower it here, and yet raise it at room temperature, by bringing the Curie point nearer. No such permittivity has a check against measurements.", "A finer k-mesh moved a soft mode's force constant by up to 0.1 eV/Å² in rutile, anatase and SrTiO₃, which is about 3% of a permittivity of 100, and 30% of one of 1,000. Equivalent axes can differ by as much. Four cases were repeated whole on finer meshes, which moved their gaps by under 1%.", "In the first 63 repeats in Quantum ESPRESSO, with other potentials, PBEsol's 1/ε differed by a median 3%. Soft crystals differed more: KTaO₃'s permittivity was about 330 here and 2,500 there, and BaO's 109 and 75.", "A doped cell is one arrangement, and not an average over them. So the arrangement, and the cell's shape, can decide the sign of a change, and of a trend with the share.", "The learned potential slightly favours polar forms. Of the first 135 cells that were searched again from another seed, two ended lower, by 1 and 4 meV per formula unit. "], "doubts": ["Some of these results are doubtful; see the notes after them."], "static_permittivity_along_a_b_c": {"r²SCAN+rVV10": [51.6, 56.2, 28.7], "PBEsol": [35.0, 40.7, 30.3], "LDA": [32.7, 37.4, 28.0]}, "mean_static_permittivity": {"r²SCAN+rVV10": 45.5, "PBEsol": 35.3, "LDA": 32.7}, "principal_static_permittivities": {"r²SCAN+rVV10": [27.3, 32.3, 76.8], "PBEsol": [29.0, 33.6, 43.3], "LDA": [26.9, 30.9, 40.3]}, "optical_permittivity_along_a_b_c": {"PBEsol on the r²SCAN+rVV10 structure": [5.01, 4.99, 4.97], "PBEsol": [5.02, 4.96, 4.95], "LDA": [5.04, 4.98, 4.97]}, "along b (the most polarisable axis in PBEsol)": {"static_permittivity's_numerical_range": {"r²SCAN+rVV10": [47.5, 80.8], "PBEsol": [39.4, 42.2], "LDA": [36.3, 38.7]}, "permittivity_between_fields_of_±1_MV_per_cm": {"r²SCAN+rVV10": 57.9, "PBEsol": 40.7, "LDA": 37.5}, "polarisation_gained_in_each_field_uC_per_cm2": {"r²SCAN+rVV10": [5.04, 5.04], "PBEsol": [3.51, 3.51], "LDA": [3.23, 3.23]}, "energy_stored_in_each_field_J_per_cm3": {"r²SCAN+rVV10": [2.27, 2.27], "PBEsol": [1.75, 1.75], "LDA": [1.61, 1.61]}}, "soft_mode_along_a_b_c_per_cm": {"r²SCAN+rVV10": [44, 44, 144], "PBEsol": [121, 121, 141], "LDA": [127, 127, 147]}, "its_share_of_the_ions'_permittivity": {"r²SCAN+rVV10": [0.38, 0.41, 0.18], "PBEsol": [0.23, 0.33, 0.13], "LDA": [0.25, 0.34, 0.11]}, "the_cell's_lowest_and_highest_optical_vibration_per_cm": {"PBEsol": [65, 769]}, "gap_eV": {"r²SCAN+rVV10": 3.41, "PBEsol": 2.92, "LDA": 2.92, "HSE06": 4.62, "dielectric-dependent hybrid": 4.88}, "dielectric-dependent_hybrid's_share_of_exact_exchange": 0.2, "space_group": {"r²SCAN+rVV10": "P-1", "PBEsol": "P-1", "LDA": "P-1"}, "a_b_c_A": {"r²SCAN+rVV10": [3.986, 3.978, 20.337], "PBEsol": [3.992, 3.968, 20.215], "LDA": [3.955, 3.929, 20.04]}, "angles_deg": {"r²SCAN+rVV10": [90.1, 90.1, 89.7], "PBEsol": [90.2, 90.1, 89.8], "LDA": [90.2, 90.1, 89.7]}, "volume_per_formula_unit_A3": {"r²SCAN+rVV10": 161.2, "PBEsol": 160.13, "LDA": 155.72}, "mean_polar_shift_of_Ti_along_a_b_c_A": {"r²SCAN+rVV10": [0.0, 0.0, 0.0], "PBEsol": [0.0, 0.0, 0.0], "LDA": [0.0, 0.0, 0.0]}, "mean_angle_at_the_anions_that_join_octahedra_deg": {"r²SCAN+rVV10": 168.0, "PBEsol": 167.2, "LDA": 167.1}, "what_explains_them_in_r²SCAN+rVV10": {"by_element": {"Sr": {"mean_bond_A": 2.706, "shortest_bond_A": 2.448, "coordination": 9.2, "largest_shift_A": 0.06, "mean_PBEsol_born_charge_along_a_b_c_e": [2.5, 2.48, 2.59]}, "La": {"mean_bond_A": 2.521, "shortest_bond_A": 2.327, "coordination": 6.8, "largest_shift_A": 0.11, "mean_PBEsol_born_charge_along_a_b_c_e": [3.83, 3.81, 4.44]}, "Ti": {"mean_bond_A": 1.953, "shortest_bond_A": 1.909, "coordination": 5.9, "largest_shift_A": 0.04, "mean_PBEsol_born_charge_along_a_b_c_e": [5.95, 5.93, 5.43]}, "Sc": {"mean_bond_A": 2.072, "shortest_bond_A": 2.052, "coordination": 5.9, "largest_shift_A": 0.03, "mean_PBEsol_born_charge_along_a_b_c_e": [4.83, 4.81, 4.38]}, "O": {"largest_shift_A": 0.35, "mean_PBEsol_born_charge_along_a_b_c_e": [-2.8, -2.79, -2.77]}}, "framework's_bonds": {"ideal": 24, "lost": 0, "new": 0}, "valence_edge": {"over_the_mean_potential_at_the_oxygen_cores_eV": 121.67, "elements'_shares": {"O": 0.94}}, "conduction_edge": {"over_the_mean_potential_at_the_oxygen_cores_eV": 125.07, "elements'_shares": {"Ti": 0.71, "Sc": 0.16, "O": 0.06}}}, "changes": {"from": "Ruddlesden–Popper Sr₃Ti₂O₇, stress-free", "1000 over the mean static permittivity": {"r²SCAN+rVV10": 12.1, "PBEsol": 21.1, "LDA": 19.4, "methods_agree_on_the_sign": "yes"}, "the permittivity between fields of ±1 MV/cm along the most polarisable axis": {"r²SCAN+rVV10": -55.1, "PBEsol": -95.3, "LDA": -68.5, "methods_agree_on_the_sign": "yes"}, "the gap, in eV": {"r²SCAN+rVV10": 1.06, "PBEsol": 1.0, "LDA": 1.01, "HSE06": 1.15, "dielectric-dependent hybrid": 1.27, "methods_agree_on_the_sign": "yes"}}, "r²SCAN+rVV10_structure": {"cell_A": [[3.996, 3.989, -0.009], [3.975, -3.967, 0.001], [-1.987, -1.981, -10.164]], "fractional_positions": {"Sr": "0.1751 0.4989 0.3696; 0.9941 0.4996 0.0017; 0.3249 0.0011 0.6304; 0.5059 0.0004 0.9983", "La": "0.7023 0.0056 0.3657; 0.7977 0.4944 0.6343", "Ti": "0.3973 0.5004 0.8067; 0.1027 0.9996 0.1933", "Sc": "0.9052 0.9984 0.8064; 0.5948 0.5016 0.1936", "O": "0.1462 0.2588 0.7834; 0.1403 0.7371 0.7776; 0.3619 0.4958 0.6072; 0.3538 0.2412 0.2166; 0.6555 0.2588 0.8202; 0.1381 0.0042 0.3928; 0.7577 0.0089 0.5924; 0.0540 0.9928 0.0072; 0.3597 0.7629 0.2224; 0.6516 0.7425 0.8163; 0.8484 0.7575 0.1837; 0.8445 0.2412 0.1798; 0.7423 0.4911 0.4076; 0.4460 0.5072 0.9928"}}, "notes_on_the_results": {"doubts": ["In r²SCAN+rVV10 a vibration that carries a dipole is so soft that the static permittivity along b (the most polarisable axis in PBEsol) is uncertain by more than 20%."]}, "run_times": ["a search with the learned potential PET-MAD (24 atoms): 211 s on 16 vCPUs (AMD EPYC).", "a search with the learned potential PET-MAD (24 atoms): 215 s on 32 vCPUs (AMD EPYC).", "PBEsol relaxation in VASP, 7 runs (24 atoms): 376 to 485 s each on 16 vCPUs (AMD EPYC).", "PBEsol forces on displaced atoms in VASP, 7 runs (24 atoms): 931 to 1,530 s each on 16 vCPUs (AMD EPYC).", "r²SCAN+rVV10 relaxation in VASP, 4 runs (24 atoms): 684 to 1,746 s each on 16 vCPUs (AMD EPYC).", "PBEsol permittivity and Born charges by perturbation theory in VASP, 2 runs (24 atoms): 1,087 to 2,006 s each on 16 vCPUs (AMD EPYC, Intel Xeon).", "r²SCAN+rVV10 forces on displaced atoms in VASP, 9 runs (24 atoms): 724 to 1,284 s each on 16 vCPUs (AMD EPYC, Intel Xeon).", "r²SCAN+rVV10 relaxation under constant forces in VASP, 2 runs (24 atoms): 1,558 to 2,127 s each on 16 vCPUs (AMD EPYC).", "r²SCAN+rVV10 levels on a fine mesh in VASP (24 atoms): 367 s on 16 vCPUs (AMD EPYC).", "PBEsol relaxation under constant forces in VASP (24 atoms): 322 s on 16 vCPUs (AMD EPYC).", "PBEsol levels on a fine mesh in VASP, 2 runs (24 atoms): 180 to 314 s each on 16 vCPUs (AMD EPYC).", "LDA relaxation in VASP (24 atoms): 378 s on 16 vCPUs (AMD EPYC).", "LDA forces on displaced atoms in VASP, 3 runs (24 atoms): 229 to 678 s each on 16 vCPUs (AMD EPYC).", "LDA permittivity and Born charges by perturbation theory in VASP (24 atoms): 1,579 s on 16 vCPUs (AMD EPYC).", "LDA relaxation under constant forces in VASP (24 atoms): 286 s on 16 vCPUs (AMD EPYC).", "LDA levels on a fine mesh in VASP (24 atoms): 180 s on 16 vCPUs (AMD EPYC).", "HSE06 single point in VASP (24 atoms): 768 s on 32 vCPUs (AMD EPYC).", "dielectric-dependent hybrid single point in VASP (24 atoms): 659 s on 32 vCPUs (AMD EPYC)."]}